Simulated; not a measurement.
{"material": "amorphous SiO₂/largely crystalline HfO₂ with an oxide layer of Ti, at 3.6×10¹⁴ cations/cm²", "family": "thinner and thicker dipole layers between amorphous silica and largely crystalline hafnia", "design": {"dopant": "Ti", "codopant": null, "share": 50, "cations": 4}, "added_cations_1e14_per_cm2": {"Ti": 3.63}, "method": "Learned potentials made this structure. NEP89 quenched the two films, and PET-MAD relaxed them, and then, with every mass set to 25 u, melted the middle of the stack at 5000 K, held it at 3200 K for 4.5 ps, cooled it to 1400 K in 9 ps and then to 100 K, and relaxed it. r²SCAN at 500 eV (PAW, Γ point, dipole correction) then relaxed it for up to 12 steps, towards 0.12 eV/Å. Atoms tagged 0 stayed where the potentials put them, and those tagged 2 moved as one body. The undoped stacks' and crystalline oxides' values were calculated beforehand in the DFT code, with the same PAW files. A threshold shift is the vacuum step of a blank, which is the same stack with a layer of HfO₂, less this stack's. The blank's layer has as many cations as this one. What HSE06 adds to the blank is taken from a blank with eight. No cell was tested for whether bonds still join the silica to the hafnia.", "check_against_measurements": "At this dose the method failed its check. With La, Al and Y, mean shifts from the blank were 0.165 V off, where predicting no shift gives 0.166, though the three came out in the measured order. From the stack with no layer, which wasn't the check's zero, they were 0.05 V off. The measured values were interpolated or scaled from other doses, and the other elements and quantities are unchecked at this one. Measured with Ti alone, in other stacks: about +0.25 V for 1 nm of its oxide (Maeng et al., Applied Physics Letters 96, 082905, 2010).", "limits": "There is no silicon channel, gate metal or fixed charge, and the layer was put at the interface by hand. The potentials have no explicit long-range electrostatics. PET-MAD's energies favour large dipoles more than r²SCAN's do, so it probably exaggerates differences between layers. The slab's free faces can set its gap. The melt's height is fixed by an assumed volume for each oxide, which the added thickness mostly repeats.", "note": "This is one small glass. Its step scatters from glass to glass by 0.6 to 1.2 V, depending on the layer, so only the mean of many is a prediction. A state's shares are as the DFT code divides it among the atoms, and another division would give other shares.", "zero_of_the_shifts": "The blank only adds HfO₂ to HfO₂, which should shift nothing, yet its vacuum step lies 0.21 ± 0.05 V from that of the stack with no layer, for an unknown cause. So the zero of these shifts is unsure by about that much, and those from the blank were mostly more negative than the measured ones. This layer's mean shift is negative from the blank and positive from the stack with no layer, so the calculation doesn't show which way it moves a threshold.", "threshold_shift_of_all_cells_V": {"mean": -0.083, "standard_error": 0.065, "cells": 126, "mean_from_the_stack_with_no_layer": 0.122}, "r2SCAN": {"vacuum_step_hafnia_less_silica_eV": -2.047, "slab_gap_eV": 3.399, "highest_filled_state_shares": {"Si": 0.01, "O": 0.95, "Hf": 0.03, "Ti": 0.01}, "lowest_empty_state_shares": {"Si": 0.0, "O": 0.21, "Hf": 0.04, "Ti": 0.75}, "threshold_shift_V": -0.117, "largest_force_left_eV_per_angstrom": 0.048, "dopants": {"Ti": {"effective_coordination_number": 4.24, "oxygen_bond_angstrom": 1.867, "share_of_its_oxygens_on_Si": 0.38, "share_of_its_oxygens_on_Hf": 0.62}}, "Si_O_Si_bridges": 43, "oxygens_on_one_Si": 10, "O_O_bonds": 0}, "structure_from_the_learned_potentials": {"cell_angstrom": [10.5, 10.5, 28.0], "elements": "Si Si O O Si O Si O O O O O Si O O O Si O O O O Si O O Si O O O O O Si O O O O O O Si O O Si O O O Si O O O O O O Si O Si O O O Si O Si Si O Si Si Si Si Si O Si O Si O O O O Hf O Hf O O Hf O O Hf Hf Hf O Hf Hf O Hf O O O O O O O O Hf Hf O O O Hf Hf O Hf O O O O O Hf O O Hf Hf O O O Hf O O O O O Hf O O O Hf Hf O O O O Hf Hf Hf O O O O Ti O Ti O O Ti O Ti O O O O", "tags": "111011001010100101001111001110011000111011100111001000000111101000000110222122221111121121111222212122212212221121122211112111211122212211212121111111111111", "positions_angstrom": [[0.833, 7.194, 13.405], [10.052, 5.601, 11.01], [9.747, 7.055, 10.259], [8.092, 8.083, 7.941], [0.251, 3.037, 9.262], [7.336, 8.412, 13.378], [3.524, 4.917, 7.966], [3.116, 3.634, 7.022], [1.32, 10.147, 9.692], [4.098, 6.416, 5.475], [0.886, 0.676, 15.041], [0.769, 2.7, 6.046], [3.468, 9.065, 15.227], [2.774, 8.664, 6.445], [2.64, 6.227, 7.608], [7.58, 1.41, 9.99], [5.498, 5.743, 6.107], [0.33, 4.502, 10.028], [1.29, 6.825, 5.519], [4.812, 10.078, 6.039], [3.148, 8.466, 10.575], [4.416, 4.651, 10.776], [0.305, 6.025, 12.376], [3.372, 0.682, 10.846], [6.309, 0.128, 6.233], [5.06, 5.32, 7.614], [5.009, 8.167, 12.308], [3.942, 5.985, 11.532], [3.437, 4.564, 9.498], [6.863, 2.955, 7.676], [2.055, 2.389, 7.002], [5.187, 1.982, 9.495], [10.468, 8.604, 13.303], [10.346, 6.828, 7.86], [1.585, 2.335, 8.56], [8.13, 5.674, 8.954], [0.741, 0.416, 12.187], [8.039, 0.188, 11.005], [5.456, 1.086, 12.182], [6.619, 6.899, 6.051], [0.252, 0.39, 10.633], [10.394, 1.951, 10.374], [6.98, 6.969, 11.051], [3.594, 10.123, 8.474], [2.75, 7.057, 6.214], [8.588, 4.927, 11.351], [6.012, 4.677, 10.406], [6.894, 9.54, 11.013], [6.418, 1.572, 5.474], [9.166, 7.465, 5.619], [3.663, 0.136, 15.832], [3.431, 10.082, 6.868], [10.021, 4.987, 6.108], [7.791, 7.989, 6.334], [2.642, 0.963, 6.504], [6.151, 4.342, 5.5], [6.517, 0.387, 7.818], [3.586, 7.544, 11.856], [0.714, 6.808, 14.966], [2.901, 9.938, 9.92], [4.573, 1.764, 10.986], [9.66, 3.036, 8.029], [7.38, 5.528, 10.432], [9.029, 7.041, 8.78], [10.364, 6.546, 6.249], [6.956, 3.012, 6.043], [6.589, 1.735, 8.704], [8.534, 3.008, 5.647], [9.867, 3.431, 6.454], [2.386, 7.458, 12.948], [6.575, 8.249, 11.944], [7.341, 9.453, 5.78], [5.919, 7.408, 22.52], [8.311, 9.157, 20.513], [3.111, 0.407, 22.468], [2.261, 2.139, 15.3], [5.59, 2.158, 20.709], [9.728, 0.404, 20.998], [5.918, 0.408, 22.52], [3.062, 9.159, 20.511], [0.436, 7.196, 16.921], [7.048, 0.285, 18.097], [1.768, 7.489, 18.485], [2.782, 2.013, 18.484], [10.438, 3.945, 16.684], [7.063, 9.157, 22.098], [4.269, 7.31, 18.845], [7.994, 2.172, 18.373], [4.477, 7.408, 20.994], [4.293, 5.557, 16.956], [3.02, 9.105, 18.309], [4.674, 7.985, 15.29], [6.075, 0.287, 14.981], [5.59, 5.657, 20.708], [3.061, 2.159, 20.511], [0.669, 0.404, 22.524], [3.061, 5.661, 20.511], [3.838, 2.397, 16.806], [8.359, 3.909, 22.472], [8.146, 5.675, 18.397], [1.814, 5.655, 22.098], [5.918, 3.909, 22.522], [0.339, 9.156, 20.71], [3.42, 9.689, 13.691], [7.064, 5.657, 22.099], [1.814, 2.155, 22.098], [9.413, 3.89, 18.756], [7.063, 2.157, 22.099], [0.669, 3.906, 22.526], [3.11, 3.908, 22.466], [2.318, 8.551, 16.294], [6.702, 5.456, 16.888], [8.311, 2.159, 20.514], [5.552, 7.305, 17.014], [7.302, 8.537, 16.369], [3.111, 7.408, 22.47], [9.727, 7.405, 20.999], [4.478, 3.909, 20.994], [4.203, 0.611, 18.837], [9.22, 2.197, 16.751], [6.795, 3.976, 18.878], [2.97, 5.751, 18.437], [0.339, 5.656, 20.712], [3.662, 2.099, 13.93], [1.717, 0.174, 18.163], [9.502, 7.292, 18.845], [0.338, 2.156, 20.713], [5.32, 0.677, 16.983], [3.988, 3.881, 18.882], [1.21, 2.373, 17.285], [0.671, 7.405, 22.523], [1.816, 9.154, 22.097], [9.727, 3.905, 20.999], [9.41, 5.724, 16.748], [8.36, 7.408, 22.473], [8.36, 0.406, 22.471], [4.899, 9.208, 17.506], [8.241, 9.013, 18.312], [4.478, 0.409, 20.995], [10.466, 0.504, 16.929], [5.589, 9.158, 20.708], [9.44, 0.494, 18.805], [8.311, 5.66, 20.513], [6.985, 7.422, 18.584], [7.449, 9.504, 14.833], [6.4, 2.485, 16.964], [4.598, 0.611, 13.736], [8.556, 0.423, 12.566], [4.143, 3.244, 11.519], [10.152, 10.366, 13.523], [1.34, 5.205, 17.448], [5.566, 4.072, 17.499], [9.979, 9.021, 17.105], [0.997, 3.6, 15.041], [9.389, 10.071, 10.33], [8.994, 10.364, 15.164]]}, "structure_after_r2SCAN": {"cell_angstrom": [10.5, 10.5, 28.0], "elements": "Si Si O O Si O Si O O O O O Si O O O Si O O O O Si O O Si O O O O O Si O O O O O O Si O O Si O O O Si O O O O O O Si O Si O O O Si O Si Si O Si Si Si Si Si O Si O Si O O O O Hf O Hf O O Hf O O Hf Hf Hf O Hf Hf O Hf O O O O O O O O Hf Hf O O O Hf Hf O Hf O O O O O Hf O O Hf Hf O O O Hf O O O O O Hf O O O Hf Hf O O O O Hf Hf Hf O O O O Ti O Ti O O Ti O Ti O O O O", "tags": "111011001010100101001111001110011000111011100111001000000111101000000110222122221111121121111222212122212212221121122211112111211122212211212121111111111111", "positions_angstrom": [[0.774, 7.081, 13.344], [10.007, 5.554, 10.968], [9.73, 7.039, 10.266], [8.092, 8.083, 7.941], [0.244, 3.012, 9.252], [7.299, 8.365, 13.238], [3.524, 4.917, 7.966], [3.116, 3.634, 7.022], [1.283, 10.133, 9.592], [4.098, 6.416, 5.475], [0.728, 0.571, 14.875], [0.769, 2.7, 6.046], [3.238, 8.981, 15.036], [2.774, 8.664, 6.445], [2.64, 6.227, 7.608], [7.57, 1.434, 9.982], [5.498, 5.743, 6.107], [0.304, 4.471, 10.007], [1.29, 6.825, 5.519], [4.812, 10.078, 6.039], [3.05, 8.447, 10.557], [4.401, 4.638, 10.755], [0.277, 5.911, 12.33], [3.316, 0.667, 10.831], [6.309, 0.128, 6.233], [5.06, 5.32, 7.614], [4.948, 8.216, 12.229], [3.97, 5.985, 11.513], [3.405, 4.565, 9.495], [6.863, 2.955, 7.676], [2.055, 2.389, 7.002], [5.16, 1.964, 9.455], [10.412, 8.488, 13.247], [10.346, 6.828, 7.86], [1.585, 2.335, 8.56], [8.13, 5.674, 8.954], [0.682, 0.285, 12.089], [7.996, 0.153, 10.917], [5.43, 1.045, 12.098], [6.619, 6.899, 6.051], [0.2, 0.341, 10.536], [10.374, 1.915, 10.351], [6.898, 6.942, 10.968], [3.594, 10.123, 8.474], [2.75, 7.057, 6.214], [8.536, 4.908, 11.33], [5.99, 4.626, 10.367], [6.84, 9.518, 10.886], [6.418, 1.572, 5.474], [9.166, 7.465, 5.619], [3.453, 0.047, 15.649], [3.431, 10.082, 6.868], [10.021, 4.987, 6.108], [7.791, 7.989, 6.334], [2.642, 0.963, 6.504], [6.151, 4.342, 5.5], [6.517, 0.387, 7.818], [3.531, 7.525, 11.823], [0.593, 6.638, 14.878], [2.853, 9.921, 9.889], [4.53, 1.752, 10.932], [9.66, 3.036, 8.029], [7.34, 5.499, 10.393], [9.029, 7.041, 8.78], [10.364, 6.546, 6.249], [6.956, 3.012, 6.043], [6.589, 1.735, 8.704], [8.534, 3.008, 5.647], [9.867, 3.431, 6.454], [2.336, 7.343, 12.919], [6.507, 8.238, 11.82], [7.341, 9.453, 5.78], [5.659, 7.309, 22.304], [8.051, 9.058, 20.297], [2.852, 0.308, 22.251], [2.082, 2.056, 15.1], [5.33, 2.059, 20.493], [9.468, 0.305, 20.782], [5.658, 0.309, 22.304], [2.802, 9.06, 20.294], [0.193, 7.092, 16.785], [6.83, 0.183, 17.884], [1.558, 7.389, 18.285], [2.559, 1.921, 18.268], [10.222, 3.851, 16.444], [6.803, 9.058, 21.881], [4.039, 7.214, 18.629], [7.783, 2.081, 18.154], [4.217, 7.309, 20.777], [4.061, 5.464, 16.746], [2.802, 9.02, 18.09], [4.441, 7.897, 15.102], [5.88, 0.185, 14.811], [5.33, 5.558, 20.492], [2.801, 2.06, 20.295], [0.41, 0.306, 22.307], [2.801, 5.562, 20.295], [3.628, 2.315, 16.6], [8.1, 3.81, 22.256], [7.907, 5.573, 18.179], [1.555, 5.556, 21.882], [5.659, 3.81, 22.306], [0.08, 9.057, 20.494], [3.191, 9.612, 13.506], [6.804, 5.558, 21.882], [1.554, 2.056, 21.882], [9.166, 3.79, 18.552], [6.804, 2.058, 21.882], [0.409, 3.807, 22.31], [2.85, 3.809, 22.25], [2.083, 8.498, 16.101], [6.473, 5.358, 16.671], [8.051, 2.06, 20.298], [5.319, 7.209, 16.805], [7.106, 8.434, 16.174], [2.851, 7.309, 22.253], [9.467, 7.306, 20.782], [4.218, 3.81, 20.778], [3.967, 0.516, 18.624], [9.003, 2.114, 16.538], [6.55, 3.889, 18.671], [2.74, 5.648, 18.226], [0.079, 5.557, 20.495], [3.476, 1.978, 13.728], [1.499, 0.085, 17.967], [9.266, 7.174, 18.642], [0.078, 2.057, 20.497], [5.108, 0.584, 16.773], [3.758, 3.782, 18.67], [0.986, 2.274, 17.071], [0.411, 7.306, 22.307], [1.556, 9.055, 21.881], [9.467, 3.806, 20.783], [9.172, 5.617, 16.545], [8.1, 7.309, 22.257], [8.1, 0.307, 22.255], [4.692, 9.113, 17.314], [8.005, 8.918, 18.099], [4.218, 0.31, 20.779], [10.255, 0.414, 16.74], [5.329, 9.06, 20.491], [9.207, 0.421, 18.596], [8.051, 5.561, 20.297], [6.756, 7.322, 18.373], [7.303, 9.454, 14.686], [6.184, 2.385, 16.773], [4.418, 0.499, 13.534], [8.508, 0.358, 12.47], [4.121, 3.228, 11.488], [10.08, 10.257, 13.41], [1.088, 5.076, 17.313], [5.339, 3.98, 17.287], [9.769, 8.924, 16.954], [0.802, 3.496, 14.83], [9.332, 10.041, 10.205], [8.845, 10.294, 15.044]]}, "run_times": ["melt and quench of 2 cells with the learned potential PET-MAD, 64 runs (156 atoms): 2,020 to 5,730 s each on 4 vCPUs (AMD EPYC, Intel Xeon).", "r²SCAN relaxation, 128 runs (156 atoms): 102 to 724 s each on 16 vCPUs (AMD EPYC, Intel Xeon).", "HSE06 single point, 4 runs (156 atoms): 364 to 575 s each on 16 vCPUs (AMD EPYC)."]}